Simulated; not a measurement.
{"formula": "TiMo", "space_group": "Amm2", "property": "relaxed structure and formation energy", "method": {"name": "r²SCAN", "program": "dft", "known_error": "On alloys and other crystals with few anions or none in our tests, it missed measured formation enthalpies by 0.05 eV per atom and volumes by 1.5% on average. Its competing phases and elements may have used any of our builds. Put on one zero, their energies agreed within 0.13 meV per atom in nine of ten, but about one magnetic run in fifty ended in another state."}, "notes": ["A learned potential took the relaxation's first steps, and DFT finished it. No distortion of lower symmetry was looked for, except any that an order of spins or orbitals brings, so the crystal may be unstable against one.", "The hull is built from a list of measured and predicted phases of these elements, in the same method. Most of those were relaxed by a learned potential and then loosely by DFT, which in a few left the potential's cell as it was.", "In our tests the cohesive energies of 22 transition metals missed by 0.4 eV per atom on average, and a compound carries its elements' errors in proportion.", "The states at the Fermi level are averaged over about 0.1 eV.", "A label such as Ti1 counts that element's sites, in the structure's order.", "The formation energy is relative to ω-Ti (lower in r²SCAN than its usual form) and bcc Mo."], "values": {"formation_energy_eV_per_atom": -0.075, "energy_above_hull_meV_per_atom": 43, "cohesive_energy_eV_per_atom": 5.23, "band_gap_eV": 0.0, "states_at_fermi_level_per_eV_per_atom": 0.95, "unenhanced_sommerfeld_coefficient_mJ_per_K2_per_mol_of_atoms": 2.23, "density_g_per_cm3": 7.5, "volume_Å3_per_atom": 15.92, "magnetic_order": "none", "dimensions_of_bonding": 3, "is_polar": true, "nearest_neighbours_Å": {"Ti–Mo": 2.66, "Mo–Mo": 2.72, "Ti–Ti": 2.75}, "neighbours": {"Ti1": "6 Ti (2 at 2.75, 2 at 2.77 and 2 at 3.02 Å) and 8 Mo (4 at 2.75, 2 at 3.20 and 2 at 3.21 Å)", "Ti2": "8 Mo (4 at 2.71 to 2.80 and 4 at 3.16 to 3.21 Å) and 6 Ti (4 at 2.82 and 2 at 3.02 Å)", "Ti3": "8 Mo (4 at 2.66 to 2.79 and 4 at 3.15 to 3.16 Å) and 6 Ti (5 at 2.75 to 2.94 and 1 at 3.47 Å)", "Mo1": "6 Mo (4 at 2.72 and 2 at 3.22 Å) and 8 Ti (4 at 2.73 to 2.79 and 4 at 3.16 to 3.21 Å)", "Mo2": "8 Ti (4 at 2.66, 2 at 3.20 and 2 at 3.21 Å) and 6 Mo (2 at 2.74, 2 at 2.77 and 2 at 3.22 Å)", "Mo3": "8 Ti (4 at 2.71 to 2.80 and 4 at 3.15 to 3.16 Å) and 6 Mo (4 at 2.72 to 2.77 and 2 at 3.15 to 3.26 Å)"}, "lowest_mixture_of_other_formulas": [{"formula": "Ti3Mo2", "space_group": "R-3m", "share_of_atoms": 0.625, "formation_energy_eV_per_atom": -0.101, "structure_is_by_analogy": true}, {"formula": "TiMo2", "space_group": "I4/mmm", "share_of_atoms": 0.375, "formation_energy_eV_per_atom": -0.147, "structure_is_from": "OQMD"}], "energy_above_that_mixture_meV_per_atom": 43}, "structure": {"cell": {"a": 4.433, "b": 6.411, "c": 8.964}, "sites": [["Ti", "2a", 0, 0, 0], ["Ti", "2b", 0.5, 0, 0.2295], ["Ti", "4d", 0, 0.2292, 0.7378], ["Mo", "2a", 0, 0, 0.4809], ["Mo", "2b", 0.5, 0, 0.7421], ["Mo", "4e", 0.5, 0.2459, 0.4876]], "relaxed_in": "r²SCAN", "before_relaxation": {"source": "a calculated one from the Open Quantum Materials Database", "space_group": "Amm2", "cell": {"a": 4.453, "b": 6.388, "c": 8.967}, "sites": [["Ti", "2a", 0, 0, 0], ["Ti", "2b", 0.5, 0, 0.2317], ["Ti", "4d", 0, 0.2311, 0.739], ["Mo", "2a", 0, 0, 0.4822], ["Mo", "2b", 0.5, 0, 0.743], ["Mo", "4e", 0.5, 0.2472, 0.4889]]}}, "notes_on_the_results": {"notes": ["Another structure of this formula, one from Alexandria in space group Imma, lies 37 meV per atom below the crystal. That structure has a formation energy of −0.111 eV per atom and 16.0 Å³ per atom, and is listed with 4 atoms in its primitive cell. On its own mesh of k-points, that structure's gap is zero in r²SCAN.", "No lower state came from starting with parallel or opposed spins."]}, "run_times": {"relaxation_and_ground_state": ["The learned potential PET-MAD, first guess at the structure, which DFT may not use (8 atoms): 16 s on 4 vCPUs (Intel Xeon).", "r²SCAN single point, 16 runs (8 atoms): from 17 s (384 k-points, light settings) to 56 s (360 k-points, spin-polarised, light settings) on 4 vCPUs (Intel Xeon), summing to 11 min.", "r²SCAN single point, 5 runs (spin-polarised, light settings): from 15 s (8 atoms, 360 k-points) to 28 s (16 atoms, 180 k-points) on 16 vCPUs (Intel Xeon), summing to 1.7 min.", "r²SCAN relaxation (8 atoms, 288 k-points, 6 steps): 8 s on 16 vCPUs (Intel Xeon).", "r²SCAN single point with band energies (8 atoms, 360 k-points, bands at 275 k-points): 7 s on 16 vCPUs (AMD EPYC).", "Together these used 76 vCPU-minutes."]}}